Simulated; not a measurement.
{"material": "amorphous Al₄₆Zr₃₀Si₁₅Hf₉ oxide", "nominal_atomic_percent": {"Al": 16.61, "Hf": 3.25, "O": 63.9, "Si": 5.42, "Zr": 10.83}, "how_its_cells_were_made": "The learned potential PET-MAD-S 1.6 cooled 6 melts of about 97 atoms (starting temperature 3100 to 4400 K) at 69 to 97 K/ps, with its pressure corrected to DFT's, to 45% of their starting temperature, and then to 300 K in a few ps. VASP, in r²SCAN+rVV10 without spin, then relaxed each glass's atoms and volume at 0 K. Springs kept the hot anions from pairing. So fast a quench leaves more disorder than a real glass has, and the composition may really crystallise or unmix.", "cell": "Number 4 of 6. One cell's values scatter about the glass's.", "atoms_in_the_cell": {"Al": 16, "Hf": 4, "O": 62, "Si": 5, "Zr": 10}, "structure": {"method": "A learned potential's quench, last relaxed in r²SCAN+rVV10 by our DFT code.", "cubic_cell_side_angstrom": 10.398, "positions_angstrom": {"Al": [[1.07, 4.88, 7.4], [9.26, 3.17, 5.57], [8.23, 6.16, 4.55], [3.68, 6.43, 7.37], [0.69, 0.31, 9.58], [6.12, 6.45, 9.99], [0.91, 1.67, 7.24], [3.75, 1.72, 8.58], [0.95, 2.99, 10.06], [8.57, 2.39, 8.46], [3.02, 3.41, 5.88], [10.26, 6.76, 2.57], [8.82, 0.15, 6.57], [0.97, 8.04, 0.53], [5.38, 7.73, 4.58], [8.79, 5.47, 7.47]], "Hf": [[0.75, 3.82, 2.62], [0.69, 8.31, 7.09], [9.21, 1.27, 1.87], [5.75, 2.69, 0.45]], "O": [[2.77, 0.17, 3.39], [1.07, 1.63, 2.23], [2.68, 7.83, 7.78], [7.54, 0.26, 5.35], [8.21, 0.56, 8.15], [4.08, 9.32, 1.25], [3.84, 8.6, 4.65], [9.86, 0.01, 3.45], [1.79, 9.52, 0.07], [5.56, 8.27, 9.75], [5.79, 6.83, 1.41], [7.09, 2.91, 4.41], [10.37, 2.04, 8.76], [1.4, 7.78, 2.32], [7.46, 5.31, 3.28], [8.98, 4.3, 8.76], [1.94, 3.78, 1.0], [9.81, 5.26, 1.74], [7.1, 7.35, 5.31], [5.02, 6.99, 6.38], [10.15, 8.17, 9.25], [7.26, 6.31, 7.77], [2.63, 2.26, 7.27], [4.19, 3.18, 9.62], [9.85, 0.29, 0.39], [10.08, 1.29, 5.96], [3.97, 10.33, 8.9], [9.79, 2.83, 3.82], [7.55, 3.01, 1.87], [7.64, 0.0, 2.3], [9.43, 8.96, 6.14], [2.1, 0.07, 5.68], [1.06, 5.57, 3.6], [9.17, 7.39, 3.79], [4.74, 3.41, 5.79], [4.44, 6.15, 9.0], [9.7, 7.86, 1.21], [1.48, 4.39, 9.04], [5.52, 1.56, 7.91], [4.32, 1.88, 1.65], [8.01, 2.7, 6.79], [7.73, 9.11, 10.28], [4.75, 0.6, 5.22], [5.99, 0.6, 0.25], [9.94, 3.02, 0.8], [5.41, 4.17, 2.49], [10.39, 6.29, 7.39], [4.61, 6.35, 3.81], [8.01, 6.56, 10.17], [2.06, 2.96, 4.44], [6.55, 8.9, 7.33], [0.85, 10.27, 7.89], [7.59, 2.54, 9.89], [6.33, 4.71, 0.03], [8.74, 5.0, 5.73], [2.15, 6.93, 10.24], [2.7, 5.12, 6.65], [6.27, 8.66, 3.37], [1.45, 7.64, 5.36], [0.38, 3.52, 6.58], [2.07, 1.55, 9.94], [3.48, 5.69, 1.73]], "Si": [[4.96, 5.76, 2.32], [8.84, 7.97, 10.22], [3.46, 10.17, 4.83], [6.9, 3.82, 3.14], [6.54, 7.39, 6.87]], "Zr": [[8.4, 4.45, 0.32], [8.2, 9.33, 4.02], [1.01, 1.12, 4.23], [6.06, 1.99, 5.93], [6.12, 9.22, 1.37], [2.89, 0.67, 1.41], [6.37, 10.26, 8.81], [3.53, 8.51, 9.61], [3.04, 5.04, 10.25], [2.44, 7.04, 3.84]]}}, "density": {"method": "The volume that VASP's r²SCAN+rVV10 gave after the learned potential's quench.", "known_error": "It was 4% from the measured density (root mean square) in 45 oxide glasses and dense films.", "g_per_cm3": 4.71}, "thermal_conductivity": {"method": "Calculated by the harmonic theory of Allen and Feldman, in r²SCAN+rVV10 without spin, by our plane-wave PAW DFT code. That relaxed the cell's atoms again at its volume, to 0.003 eV/Å, and found its force constants by perturbation theory, at 500 eV and Γ. They were interpolated to 4×4×4 wavevectors, with the long-ranged forces of the Born charges. A mode's diffusivity sums its couplings to the others by the heat flux, and we gave that sum's delta function a Gaussian's standard deviation of 1.4 meV, which is four spacings of the lower half of the modes. The modes have Bose–Einstein statistics, and the structure is frozen at every temperature. Anharmonicity, the long free paths of sound waves, any electrons' heat and a film's interfaces are left out.", "known_error": "It usually reads low, and it failed its check on films. For about 55 bulk oxide glasses at room temperature, it gave a median 0.8 of the measured value, and 0.65 to 1.1 for eight in ten. About a quarter of those were measured as diffusivities, which we multiplied by our own heat capacities. For 19 oxide and nitride films the median was 0.8 too, but that range was 0.5 to 1.6, and it predicted the changes between one laboratory's films no better than assuming none. In–Zn and In–Ga–Zn oxides read 0.45 to 0.75, and no oxide of Hf or Zr could be checked. Other temperatures are nearly unchecked, and the cold values can be much lower still, as Si₃N₄'s was at 100 K.", "at_300_k_w_per_m_k": 1.02, "along_x_y_and_z_at_300_k_w_per_m_k": [1.05, 0.986, 1.01], "by_temperature_w_per_m_k": {"100 K": 0.439, "150 K": 0.653, "200 K": 0.813, "250 K": 0.931, "300 K": 1.02, "400 K": 1.13, "500 K": 1.19, "600 K": 1.23}}, "dielectric_response": {"method": "Perturbation theory in r²SCAN+rVV10 by our DFT code, on a shifted 2×2×2 mesh, with the ions' part from the harmonic modes at Γ. One soft mode can dominate that part in a cell.", "known_error": "These weren't themselves checked against measurements. In 356 oxide cells both constants were a median 2% above those of a method in VASP, whose static constant erred by about 25% against measured oxides. That one was 1.6 to 1.8 times too high for five of nine films with much La or Zr, and only 0.4 to 0.6 of the four highest measured constants, those of Nb₂O₅, SrTa₂O₆, LaLuO₃ and a bismuth borate.", "electronic_dielectric_constant": 3.54, "static_dielectric_constant": 14.2, "mean_born_charges_e": {"Al": 2.99, "Hf": 4.86, "O": -2.13, "Si": 3.39, "Zr": 4.79}}, "run_times": ["r²SCAN+rVV10 relaxation, perturbation theory with a field and Allen–Feldman sums in our DFT code (97 atoms): 767 s on 16 vCPUs (AMD EPYC)."]}